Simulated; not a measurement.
{"subject": "A step of wet etching: the Si–H bond of Si(GeH₃)₃–H, attacked in water by F⁻, with 3 further water molecules", "context": "The cluster is a free molecule that stands for one site of SiGe, with no lattice to hold it. The etchant is met in ammonium fluoride and buffered HF. Clusters and etchants are crossed systematically, so this needn't be a workable etch, and one step's rate isn't a film's etch rate.", "cluster_smiles": "[GeH3][Si:1]([GeH3])([GeH3])[H:2]", "etchant_smiles": "[F-:3]", "numbered_atoms": "1 is the centre, 2 leaves it, and 3 or an atom like it attacks. Protons on N, O, S and halogens are free to move, so the names are of the starting forms.", "total_charge": -1, "method": {"search": "A learned potential (OrbMol-v2), with a correction for the solvent that we fitted to DFT, searched at random for the complexes, intermediates and saddles, with protons passing directly or by way of the other molecules. It kept only paths on which the named etchant breaks the named bond, though a water may bind the centre too, and which leave the cluster's other bonds whole. So an attack by another of the molecules, on another bond or on a capping group may be faster. Most of that search ran on a quicker network that we taught to copy the potential, which then refined the lowest. All structures are closed shells, so no path by way of radicals, or of the solid's own electrons and holes, was searched.", "structures_and_vibrations": "B3LYP-D4 in PySCF, in a C-PCM continuum of water with SMD's radii (but at least 2 Å for metals), then converged the lowest candidates, followed each saddle downhill to both its ends by relaxations in short steps, and gave the vibrations, by differences of its forces. Its basis is def2-SVP on H to F, and def2-TZVP on heavier atoms without the main groups' f functions, with diffuse functions on N, chalcogens and halogens. Every structure, vibration and energy here is from DFT or beyond. ", "energies": "Final energies are single points by PySCF, in the def2-TZVPD basis with density fitting, in SMD's continuum of water at 25 °C, with SMD18's radii for Br and I and at least 2 Å for each metal. Elements past Kr have def2's scalar-relativistic core potentials, and there is no other relativity, no spin–orbit coupling and no counterpoise correction. The second continuum is C-PCM, with 1.2 times the van der Waals radii (1.32 Å for H, and at least 2.4 Å for metals) and no surface tensions. The values in a vacuum are on the same structures. There most ions with two or more negative charges don't bind their last electrons, which only the basis holds in. CCSD(T) is a composite estimate of its basis limit in a vacuum, with ωB97M-V's solvation energy added: Hartree–Fock in quadruple zeta, MP2's correlation extrapolated from triple and quadruple zeta (both by PySCF), and Psi4's DLPNO-CCSD(T) less its local MP2 in triple zeta, with its normal cut-offs, but for a tight one on pairs and looser ones on triples. The bases are jun-cc-pV(n+d)Z for H, B to F and Al to Cl, cc-pwCVnZ for the d block, and aug-cc-pwCVnZ less its highest diffuse shell for the heavier p block, with core potentials from Cu on. The d block's outer cores and the heavier p block's d shells are correlated, and other cores are frozen. On 14 small reactions of ours, the local approximation was 0.014 eV (0.6% of their mean size) from canonical CCSD(T) on average, and at most 0.04 eV (3%), and bound every complex a little too weakly.", "charges_and_bond_orders": "Charges, Wiberg's bond orders (both in intrinsic atomic orbitals) and frontier levels are ωB97M-V's in SMD. Atoms are numbered by their lines in that point's own structure, and angles are in degrees.", "free_energies": "A free energy adds to each method's energy the zero-point and thermal terms of a rigid rotor and harmonic oscillator, with Grimme's free-rotor entropy for soft modes, at 1 mol/L. Each state is the lowest arrangement that was found for it, with no symmetry number or entropy of conformers, so values are for one bond. Changes of conformer and of hydrogen bonds, the moves of protons away from an intermediate's centre or within the reactants' and products' complexes, and a metal's uptake of water are all taken to be fast.", "barriers_and_rates": "The barrier is the largest rise in free energy along the path, from the separate reactants, their complex, or any intermediate that is reached before that rise's top. B3LYP-D4, with estimated thermal terms, judges which minima off the path are so reached. But where such a minimum seemed deep enough to raise the barrier, and its way in lay within about 30 kJ/mol of that top, ωB97M-V at 25 °C settles it for all methods. Every method's barrier is along the path that is lowest by ωB97M-V, which needn't be its own lowest. Rates are Eyring's, with no tunnelling or recrossing. The continuum is that of pure water at 25 °C at every temperature, which is a rough stand-in for a hot or concentrated bath, and its own entropy is counted in the energy. Bringing molecules together costs a gas's entropy here, so a barrier from the separate reactants probably grows too fast with temperature, by roughly 15 kJ/mol in 100 K, and these rates give no reliable activation energy."}, "known_errors": "These calculations missed their check against measurements, in every method. On 31 measured rates of molecules in water, ωB97M-V's barriers are 13 kJ/mol (17%) off on average, which is over a hundredfold in rate. It orders 49 of 53 clearly different pairs of molecules' rates rightly, but its differences are about as far off as the measured ones are large. Against 19 etch rates of Si, Ge and their compounds, each taken as one site's barrier, it's 27 kJ/mol (30%) off, and orders only 16 of 21 clear pairs rightly, so it doesn't predict selectivities. Its 22 activation energies are 30 kJ/mol (51%) too low on average. No molecule tested an oxidation, fluoride's attack on Si, or any bond of Si or Ge but Si–O, and nothing tested HfO₂, ZrO₂, a low-k film or any III–V compound but AlN. For Si–Si and Si–H bonds, ωB97M-V's barriers are 4 kJ/mol (5%) off on average against five etch rates of silicon, in baths with no oxidant. In our own tests, three new searches in place of the one, with an earlier and less thorough way of following them up, moved 102 barriers by 4 kJ/mol (6%) on average, 13 of them by over 10, and by at most 26. Converging and vibrating the structures again in a triple-zeta basis on every atom moved 21 smaller cases' barriers by 1.2 kJ/mol (1.4%) on average, and by at most 4. The forces leave out the grid's response. Adding it, on a finer grid, moved 34 structures' free energies by 0.3 kJ/mol on average (0.4% of a typical barrier), and by at most 3.", "separate_reactants": {"about": "The zero of every level is the cluster alone at 1 mol/L, and the etchant together with its waters at 1 mol/L, each in the continuum.", "cluster": {"centre": "Si2", "centre's_charge": 0.14, "centre's_neighbours": [{"atoms": "Si2–H8", "group": "H, which leaves", "length_ang": 1.49, "bond_order": 0.96, "charge": -0.1}, {"atoms": "Si2–Ge1", "group": "GeH₃", "length_ang": 2.39, "bond_order": 0.99, "charge": 0.24, "angle_from_the_leaving_atom": 109}, {"atoms": "Si2–Ge3", "group": "GeH₃", "length_ang": 2.391, "bond_order": 0.99, "charge": 0.24, "angle_from_the_leaving_atom": 109}, {"atoms": "Si2–Ge4", "group": "GeH₃", "length_ang": 2.39, "bond_order": 0.99, "charge": 0.24, "angle_from_the_leaving_atom": 109}], "highest_filled_eV": -9.488, "lowest_empty_eV": 1.269}, "etchant_with_its_waters": {"molecules": "F⁻ + 3 H₂O", "highest_filled_eV": -11.043, "imaginary_modes_counted_as_real_per_cm": ["44i"]}}, "mechanism": "associative: the centre takes a new group, and the bond breaks afterwards", "lowest_path_found": [{"point": "the reactants' complex", "molecules": "Ge₃SiH₁₀ + F⁻ + 3 H₂O", "free_energy_at_25_C_kJ_per_mol": {"ωB97M-V": 30.5, "PBE0-D3(BJ)": 30.0, "r²SCAN-D4": 30.1, "LC-ωPBE-D3(BJ)": 30.9, "ωB97M-V in C-PCM": 43.9}, "energy_without_thermal_terms_by_ωB97M-V_kJ_per_mol": -25.1, "centre": "Si2", "centre's_charge": 0.13, "centre's_neighbours": [{"atoms": "Si2–H5", "group": "H, which leaves", "length_ang": 1.491, "bond_order": 0.96, "charge": -0.1}, {"atoms": "Si2–Ge1", "group": "GeH₃", "length_ang": 2.389, "bond_order": 0.99, "charge": 0.24, "angle_from_the_leaving_atom": 108}, {"atoms": "Si2–Ge3", "group": "GeH₃", "length_ang": 2.393, "bond_order": 0.99, "charge": 0.24, "angle_from_the_leaving_atom": 109}, {"atoms": "Si2–Ge4", "group": "GeH₃", "length_ang": 2.39, "bond_order": 0.99, "charge": 0.25, "angle_from_the_leaving_atom": 109}], "imaginary_modes_counted_as_real_per_cm": ["4i"]}, {"point": "saddle 1", "what": "Between the two ends of its descents, Si2–F6 forms.", "unstable_mode_per_cm": "97i", "that_mode_mostly_changes": ["Si2–F6"], "free_energy_at_25_C_kJ_per_mol": {"PBE0-D3(BJ)": 76.3, "r²SCAN-D4": 71.8, "LC-ωPBE-D3(BJ)": 78.6, "ωB97M-V in C-PCM": 66.3}, "energy_without_thermal_terms_by_ωB97M-V_kJ_per_mol": 8.3, "centre": "Si2", "centre's_charge": 0.31, "centre's_neighbours": [{"atoms": "Si2–H5", "group": "H, which leaves", "length_ang": 1.483, "bond_order": 0.94, "charge": -0.12}, {"atoms": "Si2–Ge1", "group": "GeH₃", "length_ang": 2.443, "bond_order": 0.89, "charge": 0.11, "angle_from_the_leaving_atom": 98}, {"atoms": "Si2–Ge3", "group": "GeH₃", "length_ang": 2.387, "bond_order": 0.98, "charge": 0.23, "angle_from_the_leaving_atom": 118}, {"atoms": "Si2–Ge4", "group": "GeH₃", "length_ang": 2.383, "bond_order": 0.98, "charge": 0.24, "angle_from_the_leaving_atom": 117}, {"atoms": "Si2–F6", "group": "F", "length_ang": 2.253, "bond_order": 0.14, "charge": -0.74, "hydrogen_bonds_accepted": 1, "angle_from_the_leaving_atom": 80}]}, {"point": "intermediate 1", "what": "an adduct", "molecules": "Ge₃SiH₁₀F⁻ + 3 H₂O", "free_energy_at_25_C_kJ_per_mol": {"ωB97M-V": 53.1, "PBE0-D3(BJ)": 59.8, "r²SCAN-D4": 53.0, "LC-ωPBE-D3(BJ)": 67.4, "ωB97M-V in C-PCM": 42.9}, "energy_without_thermal_terms_by_ωB97M-V_kJ_per_mol": -11.4, "centre": "Si2", "centre's_charge": 0.44, "centre's_neighbours": [{"atoms": "Si2–H5", "group": "H, which leaves", "length_ang": 1.488, "bond_order": 0.91, "charge": -0.14}, {"atoms": "Si2–Ge1", "group": "GeH₃", "length_ang": 2.523, "bond_order": 0.78, "charge": 0.02, "angle_from_the_leaving_atom": 91}, {"atoms": "Si2–Ge3", "group": "GeH₃", "length_ang": 2.394, "bond_order": 0.96, "charge": 0.19, "angle_from_the_leaving_atom": 121}, {"atoms": "Si2–Ge4", "group": "GeH₃", "length_ang": 2.392, "bond_order": 0.96, "charge": 0.2, "angle_from_the_leaving_atom": 121}, {"atoms": "Si2–F6", "group": "F", "length_ang": 1.935, "bond_order": 0.26, "charge": -0.65, "hydrogen_bonds_accepted": 2, "angle_from_the_leaving_atom": 85}]}, {"point": "saddle 2", "what": "Between the two ends of its descents, Si2–H5 breaks and H19 moves from O7 to H5.", "unstable_mode_per_cm": "265i", "that_mode_mostly_changes": ["O7–H19"], "free_energy_at_25_C_kJ_per_mol": {"ωB97M-V": 128.5, "PBE0-D3(BJ)": 121.2, "r²SCAN-D4": 110.7, "LC-ωPBE-D3(BJ)": 134.0, "ωB97M-V in C-PCM": 124.8}, "energy_without_thermal_terms_by_ωB97M-V_kJ_per_mol": 72.3, "centre": "Si2", "centre's_charge": 0.6, "centre's_neighbours": [{"atoms": "Si2–H5", "group": "H₂, which leaves", "length_ang": 2.104, "bond_order": 0.15, "charge": -0.24}, {"atoms": "Si2–Ge1", "group": "GeH₃", "length_ang": 2.393, "bond_order": 0.96, "charge": 0.22, "angle_from_the_leaving_atom": 75}, {"atoms": "Si2–Ge3", "group": "GeH₃", "length_ang": 2.394, "bond_order": 0.96, "charge": 0.23, "angle_from_the_leaving_atom": 79}, {"atoms": "Si2–Ge4", "group": "GeH₃", "length_ang": 2.392, "bond_order": 0.96, "charge": 0.22, "angle_from_the_leaving_atom": 79}, {"atoms": "Si2–F6", "group": "F", "length_ang": 1.689, "bond_order": 0.51, "charge": -0.63, "hydrogen_bonds_accepted": 0, "angle_from_the_leaving_atom": 178}], "other_changing_bonds": [{"atoms": "H5–H19", "length_ang": 0.913, "bond_order": 0.61}, {"atoms": "O7–H19", "length_ang": 1.411, "bond_order": 0.28}], "other_imaginary_modes_counted_as_real_per_cm": ["27i"]}, {"point": "the products' complex", "molecules": "Ge₃SiH₁₀OF⁻ + H₂ + 2 H₂O", "free_energy_at_25_C_kJ_per_mol": {"ωB97M-V": -3.7, "PBE0-D3(BJ)": 11.5, "r²SCAN-D4": -6.4, "LC-ωPBE-D3(BJ)": 15.9, "ωB97M-V in C-PCM": -17.4}, "energy_without_thermal_terms_by_ωB97M-V_kJ_per_mol": -48.9, "centre": "Si2", "centre's_charge": 0.92, "centre's_neighbours": [{"atoms": "Si2–H5", "group": "H₂, which leaves", "length_ang": 3.966, "bond_order": 0, "charge": -0.0}, {"atoms": "Si2–Ge1", "group": "GeH₃", "length_ang": 2.587, "bond_order": 0.69, "charge": -0.06}, {"atoms": "Si2–Ge3", "group": "GeH₃", "length_ang": 2.406, "bond_order": 0.91, "charge": 0.16}, {"atoms": "Si2–Ge4", "group": "GeH₃", "length_ang": 2.405, "bond_order": 0.91, "charge": 0.14}, {"atoms": "Si2–F6", "group": "F", "length_ang": 1.774, "bond_order": 0.39, "charge": -0.65, "hydrogen_bonds_accepted": 1}, {"atoms": "Si2–O8", "group": "OH", "length_ang": 1.713, "bond_order": 0.67, "charge": -0.86, "hydrogen_bonds_accepted": 1}], "imaginary_modes_counted_as_real_per_cm": ["51i"]}], "barrier": {"at_25_C_kJ_per_mol": {"ωB97M-V": 128.5, "PBE0-D3(BJ)": 121.2, "r²SCAN-D4": 110.7, "LC-ωPBE-D3(BJ)": 134.0, "ωB97M-V in C-PCM": 124.8}, "range_over_the_methods_kJ_per_mol": 23.3, "that_range_as_percent_of_ωB97M-V's_barrier": 18, "by_ωB97M-V_it_runs": "from the separate reactants to saddle 2", "its_parts_by_ωB97M-V_kJ_per_mol": {"energy_in_a_vacuum": 5.0, "the_continuum": 67.4, "zero_point_energy": -1.4, "thermal_enthalpy": -1.4, "minus_T_times_entropy": 59.0}, "the_same_rise_by_the_structures'_B3LYP-D4_kJ_per_mol": 134.5}, "rates": [{"celsius": 25, "barrier_by_ωB97M-V_kJ_per_mol": 128.5, "log10_of_the_rate_per_second_with_1_mol_per_L_of_etchant": {"ωB97M-V": -9.7, "PBE0-D3(BJ)": -8.4, "r²SCAN-D4": -6.6, "LC-ωPBE-D3(BJ)": -10.7, "ωB97M-V in C-PCM": -9.1}, "log10_of_the_dilute_rate_constant_from_the_separate_reactants_by_ωB97M-V_L_per_mol_s": -9.7}, {"celsius": 80, "barrier_by_ωB97M-V_kJ_per_mol": 139.0, "log10_of_the_rate_per_second_with_1_mol_per_L_of_etchant": {"ωB97M-V": -7.7, "PBE0-D3(BJ)": -6.6, "r²SCAN-D4": -5.1, "LC-ωPBE-D3(BJ)": -8.5, "ωB97M-V in C-PCM": -7.1}}], "net_reaction": {"about": "That bond's reaction with the neutral reagent, between separate molecules in the continuum with no explicit water, each at 1 mol/L but for water, which is pure. Against eight measured equilibria, ωB97M-V's net reactions are 28 kJ/mol (109%) too favourable for the four in which HF replaces a borate's OH, and 6 (47%) off on average for the rest. Against the NBS tables (Wagman et al., J. Phys. Chem. Ref. Data 11, Suppl. 2, 1982), ωB97M-V in SMD hydrates a lone HF 14 kJ/mol (43%) too weakly, and a water 4 kJ/mol (16%) too strongly, which by itself makes the side with HF too high.", "smiles": "F + [GeH3][SiH]([GeH3])[GeH3] >> F[Si]([GeH3])([GeH3])[GeH3] + [H][H]", "free_energy_at_25_C_kJ_per_mol": {"ωB97M-V": -71.2, "PBE0-D3(BJ)": -61.1, "r²SCAN-D4": -76.3, "LC-ωPBE-D3(BJ)": -65.2, "CCSD(T)": -68.4, "ωB97M-V in C-PCM": -73.5}, "energy_without_thermal_terms_by_ωB97M-V_kJ_per_mol": -66.2}, "starts_in_the_search": 9477, "series": ["Si–H, with H or GeH₃ on the centre, in which what changes is the number of GeH₃ groups on the centre", "Si–H, with OH or GeH₃ on the centre, in which what changes is the number of GeH₃ groups on the centre", "Si–H, with F or GeH₃ on the centre, in which what changes is the number of GeH₃ groups on the centre", "Si–H, with SiH₃ or GeH₃ on the centre, in which what changes is the number of GeH₃ groups on the centre", "M–H with three M′H₃ groups, in which what changes is the elements M and M′", "Si(GeH₃)₃–H with each etchant"], "structures_ang": {"the separate cluster": ["Ge -1.909 -0.690 0.993", "Si -0.333 0.466 -0.381", "Ge 1.278 1.575 0.994", "Ge 0.770 -1.084 -1.828", "H -2.629 0.277 1.957", "H -1.181 -1.755 1.840", "H -2.979 -1.405 0.141", "H -1.051 1.481 -1.202", "H 0.602 2.580 1.951", "H 2.040 0.540 1.848", "H 2.310 2.343 0.141", "H 1.814 -0.373 -2.716", "H 1.503 -2.151 -0.988", "H -0.236 -1.806 -2.750"], "the reactants' complex": ["Ge -2.334 -0.865 0.489", "Si -1.413 0.004 -1.538", "Ge 0.303 1.622 -1.135", "Ge -0.515 -1.781 -2.849", "H -2.513 0.657 -2.303", "F 1.399 0.118 2.321", "O -0.614 1.510 3.156", "O 1.785 -1.909 0.751", "O 3.184 1.858 1.612", "H -1.270 -1.618 1.307", "H -2.902 0.274 1.365", "H -3.488 -1.844 0.181", "H 0.480 2.521 -2.379", "H -0.029 2.527 0.068", "H 1.649 0.922 -0.864", "H 0.036 -1.264 -4.196", "H -1.583 -2.855 -3.147", "H 0.645 -2.461 -2.092", "H -1.381 1.241 2.630", "H 0.140 0.952 2.813", "H 1.340 -1.717 -0.087", "H 1.604 -1.117 1.331", "H 2.985 2.038 0.681", "H 2.494 1.187 1.882"], "saddle 1": ["Ge -0.299 0.954 -3.050", "Si 0.654 0.233 -0.918", "Ge -0.951 -1.413 -0.279", "Ge 2.787 -0.579 -1.605", "H 0.616 1.538 -0.213", "F 1.538 -0.359 1.067", "O -1.868 2.062 1.565", "O 0.188 0.685 2.983", "O -1.207 -1.533 3.779", "H -1.745 1.526 -2.952", "H -0.408 -0.192 -4.098", "H 0.510 2.068 -3.779", "H -0.286 -2.718 0.215", "H -1.883 -1.804 -1.456", "H -1.874 -0.916 0.858", "H 3.939 0.237 -0.974", "H 2.990 -0.522 -3.141", "H 2.987 -2.053 -1.185", "H -2.234 1.294 1.096", "H -1.424 2.572 0.869", "H 0.736 0.295 2.237", "H -0.497 1.219 2.528", "H -0.702 -0.723 3.508", "H -1.567 -1.872 2.946"], "intermediate 1": ["Ge 2.424 2.398 1.307", "Si 0.541 0.745 1.020", "Ge 1.613 -0.294 -0.851", "Ge -1.042 2.481 0.571", "H 0.754 0.234 2.402", "F -0.879 -0.566 0.929", "O -1.629 -3.462 -1.705", "O -0.328 -3.246 0.804", "O -2.364 -0.844 -1.276", "H 2.327 3.278 2.599", "H 3.853 1.767 1.436", "H 2.630 3.467 0.182", "H 2.852 -1.106 -0.398", "H 0.732 -1.253 -1.686", "H 2.144 0.790 -1.822", "H -0.653 3.210 -0.739", "H -2.512 2.023 0.412", "H -1.024 3.560 1.682", "H -1.947 -2.528 -1.628", "H -2.433 -4.003 -1.687", "H -0.487 -2.286 0.922", "H -0.753 -3.439 -0.059", "H -1.821 -0.678 -0.469", "H -1.997 -0.248 -1.947"], "saddle 2": ["Ge 1.394 1.652 -2.294", "Si -0.718 1.061 -1.338", "Ge -1.542 -1.104 -1.942", "Ge -1.029 1.693 0.948", "H 0.678 -0.198 -0.394", "F -1.792 2.087 -2.142", "O 1.183 -1.513 1.455", "O -1.068 -2.844 1.836", "O 1.784 0.233 3.353", "H 2.366 2.166 -1.210", "H 2.052 0.434 -2.978", "H 1.247 2.765 -3.360", "H -2.618 -1.003 -3.051", "H -0.414 -2.020 -2.460", "H -2.201 -1.806 -0.734", "H -1.438 0.487 1.817", "H -2.131 2.771 1.084", "H 0.272 2.282 1.535", "H 0.878 -0.717 0.330", "H 1.580 -0.437 2.629", "H -1.598 -2.633 1.053", "H -0.198 -2.361 1.682", "H 1.929 -2.052 1.150", "H 1.385 1.056 3.033"], "the products' complex": ["Ge 1.506 -1.310 -1.554", "Si 0.034 -0.719 0.490", "Ge 0.251 -2.975 1.298", "Ge -1.794 -0.235 -0.995", "H 0.926 2.222 -2.016", "F -0.934 -0.253 1.902", "O -2.214 2.202 1.953", "O 1.133 0.505 0.968", "O 0.249 3.122 0.965", "H 1.343 -2.773 -2.087", "H 3.059 -1.201 -1.349", "H 1.292 -0.465 -2.857", "H 1.737 -3.403 1.414", "H -0.397 -3.267 2.678", "H -0.392 -3.963 0.293", "H -1.570 1.113 -1.729", "H -3.203 -0.150 -0.349", "H -1.883 -1.309 -2.110", "H -1.897 1.278 1.993", "H -1.431 2.671 1.588", "H 1.949 0.535 0.448", "H 1.397 2.816 -1.944", "H 0.242 3.362 0.026", "H 0.594 2.197 0.975"]}, "run_times": ["search by a learned potential (OrbMol-v2) plus a model of solvation (24 atoms): 539 s on 32 vCPUs (Intel Xeon).", "convergence of saddles, with the descents to their ends, by B3LYP-D4 in C-PCM water, in PySCF, 3 runs (24 atoms): 501 to 1,021 s each on 8 vCPUs (AMD EPYC).", "relaxation of the lowest candidates by B3LYP-D4 in C-PCM water, in PySCF, 4 runs (14 to 24 atoms): 53 to 645 s each on 8 vCPUs (AMD EPYC, Intel Xeon).", "vibrations by B3LYP-D4 in C-PCM water, in PySCF, 7 runs (14 to 24 atoms): 179 to 976 s each on 16 vCPUs (AMD EPYC, Intel Xeon).", "search by a learned potential (OrbMol-v2) plus a model of solvation, 3 runs (10 to 14 atoms): 29 to 170 s each on 16 vCPUs (AMD EPYC, Intel Xeon).", "relaxation of the lowest candidates by B3LYP-D4 in C-PCM water, in PySCF, 4 runs (2 to 14 atoms): 12 to 149 s each on 4 vCPUs (AMD EPYC, Intel Xeon).", "vibrations by B3LYP-D4 in C-PCM water, in PySCF, 3 runs (2 to 10 atoms): 4 to 75 s each on 4 vCPUs (AMD EPYC, Intel Xeon).", "search by a learned potential (OrbMol-v2) plus a model of solvation, 2 runs (2 atoms): 11 to 13 s each on 4 vCPUs (AMD EPYC).", "def2-TZVPD single points in PySCF, in four functionals in SMD water, and in ωB97M-V also in C-PCM and a vacuum, 10 runs (2 to 24 atoms): 5 to 712 s each on 4 vCPUs (AMD EPYC, Intel Xeon)."]}